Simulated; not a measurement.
{"series": "Exchange of hydroxide, oxide or water for H₂O₂, to give Ru(IV) with n × peroxide, at a net charge of 0", "what_changes": "the number of ligands, n", "about": "These values are gathered from the members' own records, and the series may have further members that aren't given here. A pair of members is compared in the methods that have both. The methods disagree on it if two put it in opposite orders, each by more than any stated margin, and it's otherwise too close to tell if one is within that margin. Signs are counted likewise. A percentage is null where the mean size is within the margin. Agreement between methods doesn't show that they're right.", "quantities": [{"quantity": "log₁₀ K of exchange, with 12 outer waters", "methods_and_checks": ["Single points in def2-TZVPD and SMD water, with any CCSD(T) in a local approximation (DLPNO) and near its basis limit, on B3LYP-D4's structures and vibrations of the lowest forms that a learned potential proposed, at 25 °C. Any CCSD(T) has ωB97M-V's outer waters. All methods share their arrangements, which scatter by about 6 kJ/mol a solute, so small differences between members may be chance. We found too few measured constants of this sort to check it. As a rough guide, this is the check of our binding constants. Against 553 binding constants that were measured, or follow from measured constants, ωB97M-V's values with 12 outer waters were 2.5 powers of ten off on average (50% of their mean size), with a mean error of +1.8."], "members": [{"member": "n = 1", "note": "[Ru(OH)₄(H₂O)₂] + H₂O₂ ⇌ [Ru(HO₂)(OH)₃(H₂O)₂] + H₂O.", "ωB97M-V": 1.4, "PBE0-D3(BJ)": 2.6, "r²SCAN-D4": 3.4}, {"member": "n = 2", "note": "[Ru(HO₂)(OH)₃(H₂O)₂] + H₂O₂ ⇌ [Ru(HO₂)₂(OH)₂(H₂O)₂] + H₂O.", "ωB97M-V": 5.8, "PBE0-D3(BJ)": 6.6, "r²SCAN-D4": 7.9}], "agreement": {"margin": 0.5, "all methods": {"on_each_member's_sign": {"agree": 2, "disagree": 0}, "on_each_pair's_order": {"agree": 1, "disagree": 0}}, "PBE0-D3(BJ) against ωB97M-V": {"on_each_member's_sign": {"agree": 2, "disagree": 0}, "on_each_pair's_order": {"agree": 1, "disagree": 0}, "mean_difference": 1.0, "mean_absolute_difference_as_percent_of_the_mean_size": 27.8, "mean_absolute_difference_in_changes_between_members_as_percent_of_their_mean_size": 9.1}, "r²SCAN-D4 against ωB97M-V": {"on_each_member's_sign": {"agree": 2, "disagree": 0}, "on_each_pair's_order": {"agree": 1, "disagree": 0}, "mean_difference": 2.05, "mean_absolute_difference_as_percent_of_the_mean_size": 56.9, "mean_absolute_difference_in_changes_between_members_as_percent_of_their_mean_size": 2.3}}}, {"quantity": "log₁₀ K of exchange, with no outer waters", "methods_and_checks": ["Single points in def2-TZVPD and SMD water, with any CCSD(T) in a local approximation (DLPNO) and near its basis limit, on B3LYP-D4's structures and vibrations of the lowest forms that a learned potential proposed, at 25 °C. Each species' form was chosen by ωB97M-V, allowing for outer waters, and so needn't be its lowest without them, or in another method. We found too few measured constants of this sort to check it. As a rough guide, this is the check of our binding constants. Against 553 binding constants that were measured, or follow from measured constants, ωB97M-V's values with no outer waters were 9.3 powers of ten off on average (185% of their mean size), with a mean error of +9.3."], "members": [{"member": "n = 1", "note": "[Ru(OH)₄(H₂O)₂] + H₂O₂ ⇌ [Ru(HO₂)(OH)₃(H₂O)₂] + H₂O.", "ωB97M-V": 4.3, "PBE0-D3(BJ)": 5.0, "r²SCAN-D4": 6.9, "LC-ωPBE-D3(BJ)": 4.0}, {"member": "n = 2", "note": "[Ru(HO₂)(OH)₃(H₂O)₂] + H₂O₂ ⇌ [Ru(HO₂)₂(OH)₂(H₂O)₂] + H₂O.", "ωB97M-V": 2.9, "PBE0-D3(BJ)": 3.6, "r²SCAN-D4": 5.5, "LC-ωPBE-D3(BJ)": 2.6}], "agreement": {"margin": 0.5, "all methods": {"on_each_member's_sign": {"agree": 2, "disagree": 0}, "on_each_pair's_order": {"agree": 1, "disagree": 0}}, "PBE0-D3(BJ) against ωB97M-V": {"on_each_member's_sign": {"agree": 2, "disagree": 0}, "on_each_pair's_order": {"agree": 1, "disagree": 0}, "mean_difference": 0.7, "mean_absolute_difference_as_percent_of_the_mean_size": 19.4, "mean_absolute_difference_in_changes_between_members_as_percent_of_their_mean_size": 0.0}, "r²SCAN-D4 against ωB97M-V": {"on_each_member's_sign": {"agree": 2, "disagree": 0}, "on_each_pair's_order": {"agree": 1, "disagree": 0}, "mean_difference": 2.6, "mean_absolute_difference_as_percent_of_the_mean_size": 72.2, "mean_absolute_difference_in_changes_between_members_as_percent_of_their_mean_size": 0.0}, "LC-ωPBE-D3(BJ) against ωB97M-V": {"on_each_member's_sign": {"agree": 2, "disagree": 0}, "on_each_pair's_order": {"agree": 1, "disagree": 0}, "mean_difference": -0.3, "mean_absolute_difference_as_percent_of_the_mean_size": 8.3, "mean_absolute_difference_in_changes_between_members_as_percent_of_their_mean_size": 0.0}}}, {"quantity": "the product's shortest bond from the centre to that ligand, in Å", "methods_and_checks": ["B3LYP-D4 in C-PCM water, with no outer waters. Each species' form was chosen by ωB97M-V, allowing for outer waters, and so needn't be its lowest without them, or in another method."], "members": [{"member": "n = 1", "note": "In [Ru(HO₂)(OH)₃(H₂O)₂].", "B3LYP-D4": 1.92}, {"member": "n = 2", "note": "In [Ru(HO₂)₂(OH)₂(H₂O)₂].", "B3LYP-D4": 1.925}]}]}